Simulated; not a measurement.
{"formula": "ZrNi5", "space_group": "F-43m", "property": "sound speeds, the Debye temperature, and rough estimates of the thermal conductivity", "method": {"name": "Christoffel's equation for sound, starting from the crystal as relaxed in r²SCAN", "program": "dft", "run_in": "r²SCAN", "by_quantity": ["Debye temperature, longitudinal speed of sound, transverse speed of sound: r²SCAN, from the elastic constants"], "in_general": "The elastic constants, from strained cells in the ground state's own method, give the speeds and the Debye temperature. Cahill's model gives the conductivity of a glass, and Slack's formula a rough one for the crystal, with no scattering calculated and the anharmonicity guessed from Poisson's ratio. In our test on 51 measured crystals, with r²SCAN's elastic constants, Slack's was typically off by a factor of 2.6, either way. The ground state's own program gives the stresses. Our own scripts fit the elastic constants to them, and apply the published formulas."}, "values": {"longitudinal_sound_speed_of_a_polycrystal_in_km/s": 6.13, "shear_sound_speed_of_a_polycrystal_in_km/s": 3.35, "Debye_mean_of_the_sound_speeds_in_km/s": 3.73, "highest_sound_speed_in_any_direction_in_km/s": 6.23, "lowest_sound_speed_in_any_direction_in_km/s": 3.15, "acoustic_impedance_of_a_polycrystal_in_MRayl": 53.4, "Debye_temperature_from_the_elastic_constants_in_K": 482, "least_lattice_thermal_conductivity_at_300_K_by_Cahill's_model_in_W/(m_K)": 1.14, "lattice_thermal_conductivity_at_300_K_by_Slack's_formula_in_W/(m_K)": null}, "structure": {"cell": {"a": 6.647}, "sites": [["Zr", "4a", 0, 0, 0], ["Ni", "4c", 0.25, 0.25, 0.25], ["Ni", "16e", 0.6235, 0.6235, 0.6235]], "relaxed_in": "r²SCAN", "starting_structure": "a calculated one from the Materials Project"}, "notes_on_the_results": {"notes": ["Sound, from the elastic constants by the DFT code's r²SCAN: in a polycrystal 6.13 km/s lengthwise and 3.35 in shear, from a bulk modulus of 197 GPa, a shear modulus of 97.6 GPa and a density of 8.70 g/cm³. Its acoustic impedance is 53.4 MRayl.", "The three waves' speeds in km/s are 5.99, 3.49 and 3.49 along a. Over all directions they range from 3.15 to 6.23.", "Debye temperature: 482 K, from a mean speed of 3.73 km/s, which is over the single crystal's directions and weights the slowest waves most.", "Cahill's model gives 1.14 W/(m K) at 300 K for the conductivity that its lattice would have as a glass, which is roughly the least that it could have.", "In r²SCAN it is a metal, whose electrons carry and scatter heat, so Slack's estimate is left out."]}, "run_times": {"this_calculation": ["r²SCAN relaxation in a fixed cell for the elastic constants, 3 runs (6 atoms, 15×15×15 k-mesh, spin-polarised): from 41 s (3 steps) to 4.8 min (4 steps) on 16 vCPUs (AMD EPYC), summing to 9.4 min."]}}